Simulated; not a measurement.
{"subject": "Segregation of Cu as an interstitial to the Σ5 (310)[001] symmetric tilt boundary of TiN (rock salt)", "series": ["Guests as interstitials at the Σ5 (310)[001] symmetric tilt boundary of TiN (rock salt), in which the guest changes", "Cu as an interstitial at the grain boundaries of TiN (rock salt), in which the boundary changes"], "method": "Plane-wave PAW r²SCAN, at a cutoff of 510 eV, with no spin–orbit coupling, zero-point energy or entropy. The periodic cell has 152 sites and one guest for every 0.57 nm² of the boundary, 7.9 Å from its images. Its size is fixed, and its second boundary, whose atoms are held, is 13.4 Å away. The learned potential PET-MAD proposed forms at the boundary from 56 starts. r²SCAN relaxed 3 of those forms, mostly the likeliest to be lowest. The perfect crystal, in a cell of 128 sites, was searched likewise. Throughout, the perfect crystal included, the guest is an added atom. It may prefer another sort of site, which isn't compared here. A guest beside a vacancy wasn't tried, and a large one may lie lower there. Relaxations ran to 0.015 eV/Å, looser than the program's default, on 6 k-points with a Gaussian smearing of 0.25 eV. Each energy is a single point on 36 k-points, at a smearing of 0.15 eV, with a search for lower electronic states, extrapolated to no smearing. In those the program solves a few k-points and interpolates to the rest, which isn't its default, and the search's trials take a coarser mesh. The other cells' meshes are about as dense. The other methods are such single points on r²SCAN's lowest structures, scaled to their own volume of TiN: PBEsol (480 eV, lengths × 0.9931) and RPBE (480 eV, lengths × 1.01). Neighbours are an element's atoms up to 1.25 times as far as its nearest. A segregation energy is a form's energy less that of the guest's lowest form in the perfect crystal, so a negative one means that the boundary binds it. The perfect crystal's lowest form was also relaxed in r²SCAN in a cell of 432 sites. That changes its lowest energy by -0.12 eV in r²SCAN, and the segregation energies count from there. PBEsol and RPBE take r²SCAN's change. Whether the guest would dissolve or precipitate isn't tested.", "known_errors": "In our tests on 6 cases in conducting compounds, twice the area moved the lowest segregation energy by 0.03 eV on average (3% of the mean size, and at most 0.05 eV), and the change in the work of separation by 0.02 eV on average (2% of the mean size, and at most 0.03 eV). Harder searches on other potentials found a form over 0.05 eV lower, in the bulk or at the boundary, in 1 of 20 random cases, and on the faces in 1 of 20. The wider cells were of NiAl, RuAl and TiN, the searches were in those, ZrN and TaN, and neither had a silicide or an antisite. An added guest in a conducting compound has many forms. ", "lab_check": "Too few measurements could be compared to pass or fail our segregation energies in conducting compounds. Against the only one, a loosely measured free energy in NiAl, r²SCAN bound the guest too strongly, by 438% of the measured size.", "clean_boundary": {"method": "r²SCAN", "crystal": "rock salt", "sigma": 5, "disorientation_deg": 36.87, "energy_J_m2": 1.994, "excess_volume_A": 0.64, "work_of_separation_J_m2": 2.0, "roomiest_hole_radius_A": 2.1, "roomiest_hole_radius_in_the_bulk_A": 1.83, "repeat_in_coincidence_cells": 1, "found_by": "A search of 609 trials on interatomic potentials, ranked by the learned PET-MAD, varied the grains' slide, the boundary's number of atoms and its repeat, at the crystal's composition. r²SCAN relaxed the lowest candidates, and this is the lowest of those that ended soundly, or the simplest that ties with it. Another form lies within 3% of its energy."}, "in_the_perfect_crystal": [{"form": "interstitial", "r²SCAN": {"nearest_site_of_the_clean_cell_A": 1.83, "guest_to_neighbours_A": {"N": [1.92, 1.92, 1.92, 1.92], "Ti": [2.19, 2.2, 2.2, 2.2]}, "guest_Voronoi_volume_A3": 7.3, "largest_move_of_the_host_A": 0.36, "guest_Bader_charge_e": 0.48}}], "at_the_boundary": [{"form": "interstitial, 0.6 Å from the plane", "such_places_per_nm2": 7.06, "r²SCAN": {"nearest_site_of_the_clean_cell_A": 1.64, "guest_to_neighbours_A": {"N": [1.84, 1.92, 1.97], "Ti": [2.33, 2.51, 2.7, 2.77, 2.77, 2.77, 2.77, 2.83, 2.83]}, "guest_Voronoi_volume_A3": 10.3, "largest_move_of_the_host_A": 0.44, "guest_Bader_charge_e": 0.13, "segregation_energy_eV": -5.65}}, {"form": "interstitial, 1.6 Å from the plane", "such_places_per_nm2": 14.12, "r²SCAN": {"nearest_site_of_the_clean_cell_A": 1.12, "guest_to_neighbours_A": {"N": [1.99, 2.08, 2.23], "Ti": [2.36, 2.38, 2.44, 2.8, 2.8, 2.88]}, "guest_Voronoi_volume_A3": 11.3, "largest_move_of_the_host_A": 1.5, "guest_Bader_charge_e": 0.04, "segregation_energy_eV": -3.85}}, {"form": "near a site of Ti, whose atom it has pushed into a hole, 1.9 Å from the plane", "such_places_per_nm2": 7.06, "r²SCAN": {"site_without_the_guest": {"neighbours": "6 N at a mean 2.16 Å", "Voronoi_volume_A3": 10.3}, "guest_off_that_site_A": 0.82, "guest_to_neighbours_A": {"N": [1.89, 1.9, 2.18, 2.19], "Ti": [2.39, 2.53, 2.7, 2.71, 2.75, 2.75]}, "guest_Voronoi_volume_A3": 9.9, "largest_move_of_the_host_but_for_the_pushed_atom_A": 0.29, "guest_Bader_charge_e": 0.58, "segregation_energy_eV": -3.83}}], "lowest_form": {"segregation_energy_eV": {"r²SCAN": -5.65, "PBEsol": -5.84, "RPBE": -5.35}, "agreement": "The methods agree on the sign. In r²SCAN, PBEsol and RPBE the boundary binds the guest. They span 0.49 eV, or 8% of the largest."}, "cohesion": {"method": "The cell is parted at the weakest cut that was found for the clean boundary (others may be as weak) by 13 Å of vacuum, with a dipole correction, and relaxed. The change in the work of separation is the guest's energy on the faces less that in its lowest form at the boundary (Rice and Wang's measure), so a positive one strengthens it and a negative one embrittles it. This is ideal brittle parting, with no plasticity, and it matters only as far as the guest gathers there. r²SCAN relaxed 2 of the potential's forms on the faces.", "lab_check": "Too few measurements could be compared to pass or fail our changes to cohesion in conducting compounds. r²SCAN had the right sign for 0 of 2 guests that mechanical tests find to strengthen NiAl's boundaries, or for 2 of 2 with the guest left where the cut finds it. No other compound was checked.", "with_the_guest_in_its_lowest_form_on_or_just_under_either_face": {"form": "added, 0.3 Å beyond the outermost plane of a face that ends in N and Ti", "r²SCAN": {"guest_to_neighbours_A": {"N": [1.91, 1.96], "Ti": [2.58, 2.75, 2.78, 3.07, 3.12, 3.14]}, "largest_move_of_the_host_A": 0.17, "guest_Bader_charge_e": -0.01, "change_in_work_function_eV": 0.79, "segregation_energy_eV": -6.54}, "change_in_work_of_separation_eV_per_guest": {"r²SCAN": -0.88, "PBEsol": -0.76, "RPBE": -0.88}, "at_this_coverage": {"r²SCAN": {"J_m2": -0.25, "percent_of_the_clean_work": -12.4}}, "agreement": "The methods agree on the sign. In r²SCAN, PBEsol and RPBE it lowers the work of separation of the boundary. They span 0.12 eV, or 14% of the largest."}, "with_the_guest_left_where_that_cut_finds_it": "the same form"}, "structure": {"about": "The lowest form at the boundary, relaxed in r²SCAN, in Å, from the guest outwards. The boundary is normal to z.", "cell": [[4.232, 6.692, 0.0], [-4.232, 6.692, 0.0], [0.0, 0.0, 26.702]], "atoms": "Cu 0.00 0.00 0.00; N 0.00 -0.86 -1.63; N 0.00 -1.43 1.28; N 0.00 1.97 -0.02; Ti 0.00 0.97 2.11; Ti 0.00 1.33 -2.13; Ti 0.00 -2.65 -0.50; Ti 2.13 -1.17 1.31; Ti -2.14 -1.17 1.31; Ti -2.15 -0.81 -1.55; Ti 2.16 -0.80 -1.55; Ti -2.07 1.92 -0.07; Ti 2.07 1.92 -0.07; N 2.12 0.84 1.90; N -2.12 0.84 1.90; N -2.11 1.26 -2.01; N 2.11 1.26 -2.01; N -2.13 -2.68 -0.54; N 2.13 -2.68 -0.54; Ti 0.00 -1.45 -3.49; Ti 0.00 -1.98 3.23; N 0.00 2.78 2.78; N 0.00 0.08 3.96; N 0.00 0.61 -4.08; Ti 0.00 4.21 -0.40; N 0.00 3.28 -2.71; N -2.12 -1.42 -3.44; N 2.12 -1.42 -3.44; N -2.11 -1.93 3.24; N 2.11 -1.93 3.24; N 0.00 -3.43 -2.68; Ti -2.14 2.71 2.83; Ti 2.14 2.71 2.83; Ti -2.14 0.06 3.95; Ti 2.14 0.06 3.95; Ti -2.11 0.64 -4.05; Ti 2.11 0.64 -4.05; Ti 2.13 3.26 -2.69; Ti -2.13 3.26 -2.69; N 0.00 -4.74 -0.03; N 0.00 -3.97 2.76; Ti 0.00 2.08 4.76; Ti 0.00 2.61 -4.78; N -2.12 2.06 4.69; N 2.12 2.06 4.69; N 0.00 5.44 1.27; Ti 0.00 4.72 3.25; Ti 0.00 -5.45 -1.98; N -2.12 2.62 -4.73; N 2.12 2.62 -4.73; N 0.00 -2.08 -5.44; N 0.00 -2.61 5.31; Ti 0.00 -0.62 5.97; Ti 0.00 -5.76 1.75; Ti 0.00 -0.06 -6.08; N 0.00 5.91 -1.50; Ti -2.12 -2.07 -5.41; Ti 2.12 -2.07 -5.41; Ti -2.11 -2.58 5.30; Ti 2.11 -2.58 5.30; Ti 0.00 5.23 -3.47; Ti 0.00 -4.09 -4.76; N -2.12 -0.61 5.98; N 2.12 -0.61 5.98; N -2.12 -0.06 -6.08; N 2.12 -0.06 -6.08; Ti 0.00 -4.64 4.73; N 0.00 4.09 5.32; N 0.00 1.38 6.69; N 0.00 1.96 -6.74; Ti -2.12 1.39 6.65; Ti 2.12 1.39 6.65; N 0.00 4.62 -5.44; N 0.00 -6.09 -4.06; Ti -2.12 1.95 -6.76; Ti 2.12 1.95 -6.76; N 0.00 -6.62 3.95; Ti 0.00 -2.71 -7.40; Ti 0.00 -3.30 7.32; N 0.00 -1.29 7.96; Ti 0.00 3.39 7.32; N 0.00 -0.72 -8.10; N -2.12 -2.74 -7.43; N 2.12 -2.74 -7.43; N 0.00 -4.73 -6.73; N -2.11 -3.30 7.33; N 2.12 -3.30 7.33; Ti -2.11 -1.31 8.01; Ti 2.11 -1.31 8.01; Ti 0.00 3.98 -7.40; Ti -2.11 -0.75 -8.11; Ti 2.12 -0.75 -8.11; Ti 0.00 6.06 6.01; N 0.00 -5.32 6.68; Ti 0.00 0.72 8.64; Ti 0.00 1.33 -8.70; N -2.12 0.69 8.67; N 2.12 0.69 8.67; Ti 0.00 6.64 -6.07; N -2.12 1.31 -8.73; N 2.12 1.31 -8.73; N 0.00 5.40 7.97; N 0.00 2.69 9.34; Ti -2.12 2.66 9.35; Ti 2.12 2.66 9.35; N 0.00 3.31 -9.46; N 0.00 -3.39 -9.47; N 0.00 5.97 -8.09; Ti 0.00 -1.97 9.94; N 0.00 -4.00 9.34; Ti 0.00 -5.37 -8.70; Ti -2.12 3.31 -9.45; Ti 2.12 3.31 -9.45; Ti 0.00 -1.35 -10.16; N -2.11 -1.98 9.97; N 2.12 -1.98 9.97; N -2.11 -1.37 -10.15; N 2.12 -1.37 -10.15; Ti 0.00 -5.97 8.64; N 0.00 0.65 -10.64; N 0.00 0.01 10.70; Ti -2.11 0.69 -10.59; Ti 2.12 0.69 -10.59; Ti -2.11 0.02 10.69; Ti 2.11 0.02 10.69; Ti 0.00 4.73 9.94; Ti 0.00 5.34 -10.16; Ti 0.00 2.03 11.41; N -2.11 2.01 11.40; N 2.12 2.01 11.40; Ti 0.00 2.43 -11.67; N -2.11 2.56 -11.55; N 2.12 2.56 -11.55; N 0.00 -2.66 11.87; N 0.00 -6.04 -10.64; N 0.00 -2.06 -12.08; Ti -2.11 -2.62 11.83; Ti 2.12 -2.62 11.83; Ti 0.00 -4.67 11.41; Ti -2.11 -2.10 -12.04; Ti 2.12 -2.10 -12.04; Ti 0.00 -4.26 -11.67; N 0.00 4.03 11.87; N 0.00 -6.68 10.70; N 0.00 4.64 -12.08; Ti 0.00 -0.91 12.91; N -2.11 -0.78 12.79; N 2.12 -0.78 12.79; N 0.00 1.29 13.33; Ti -2.11 1.24 13.29; Ti 2.12 1.24 13.29; Ti 0.00 5.78 12.91; N 0.00 -5.40 13.33"}, "run_times": ["relaxations with the learned potential PET-MAD, which propose the guest's sites, 4 runs (128 to 152 atoms): 90 to 227 s each on 16 vCPUs (AMD EPYC).", "r²SCAN relaxation, 13 runs (128 to 153 atoms): 110 to 1,979 s each on 8 vCPUs (AMD EPYC, AMD EPYC 9755, Intel Xeon).", "r²SCAN single point, with a search for lower electronic states, in the DFT code, 2 runs (128 to 152 atoms): 31 to 44 s each on one H200.", "r²SCAN single point, with a search for lower electronic states, in the DFT code, 7 runs (128 to 153 atoms): 316 to 3,583 s each on 16 vCPUs (AMD EPYC, AMD EPYC 9755, Intel Xeon).", "PBEsol stresses of the perfect crystal, for its lattice, in the DFT code (2 atoms): 5 s on 16 vCPUs (AMD EPYC).", "PBEsol single point, with a search for lower electronic states, in the DFT code, 3 runs (129 to 153 atoms): 200 to 1,386 s each on 16 vCPUs (AMD EPYC, Intel Xeon).", "PBEsol single point, with a search for lower electronic states, in the DFT code, 2 runs (128 to 152 atoms): 23 to 26 s each on one H200.", "RPBE stresses of the perfect crystal, for its lattice, in the DFT code (2 atoms): 5 s on 16 vCPUs (AMD EPYC).", "RPBE single point, with a search for lower electronic states, in the DFT code, 3 runs (129 to 153 atoms): 220 to 1,171 s each on 16 vCPUs (AMD EPYC, Intel Xeon).", "RPBE single point, with a search for lower electronic states, in the DFT code, 2 runs (128 to 152 atoms): 20 to 25 s each on one H200.", "PBEsol single point, with a search for lower electronic states, in the DFT code (153 atoms): 40 s on one H100.", "RPBE single point, with a search for lower electronic states, in the DFT code (153 atoms): 36 s on one H100.", "r²SCAN single point, with a search for lower electronic states, in the DFT code, 3 runs (129 to 433 atoms): 32 to 142 s each on one H100.", "r²SCAN relaxation (433 atoms): 33 s on one H100."]}